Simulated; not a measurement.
{"formula": "Zr10AlSnSb4", "space_group": "I422", "property": "electric field gradients and quadrupole couplings", "method": {"name": "r²SCAN", "program": "dft", "known_error": "In our tests on 74 crystals, 83 quadrupole couplings of various elements lay typically 10% from the measured ones, and within 25% four times in five, though small ones can be far off."}, "notes": ["The gradients are for atoms at rest. Vzz is the tensor's principal value of largest size. A coupling is the size of eQVzz/h, for the isotope's tabulated quadrupole moment Q (Stone, IAEA, INDC(NDS)-0833, 2021). A site's number counts its element's sites in the structure's order.", "Spin–orbit coupling is left out, which can move the gradients at and beside Sn and Sb. In our tests it moved some heavy elements' by next to nothing, and Bi's in Bi₂Se₃ by over half.", "At Zr1, Zr2, Al and Sn, a coarser mesh of k-points may change the gradient by up to a quarter, or by 0.04 × 10²¹ V/m² where it is small."], "caution": "Some of these results are doubtful; see the notes after them.", "values": {"sites": {"Zr1": {"Vzz_1e21_V_per_m2": 3.91, "asymmetry": 0.29, "isotope": "91Zr", "quadrupole_coupling_size_MHz": 16.7, "highest_NQR_line_MHz": 4.92}, "Zr2": {"Vzz_1e21_V_per_m2": -3.63, "asymmetry": 0.68, "isotope": "91Zr", "quadrupole_coupling_size_MHz": 15.5, "highest_NQR_line_MHz": 4.31}, "Al": {"Vzz_1e21_V_per_m2": 2.48, "asymmetry": 0.0, "isotope": "27Al", "quadrupole_coupling_size_MHz": 8.8, "highest_NQR_line_MHz": 2.64}, "Sn": {"Vzz_1e21_V_per_m2": 7.18, "asymmetry": 0.0}, "Sb": {"Vzz_1e21_V_per_m2": 12.3, "asymmetry": 0.82, "Vzz_axis": "at 62° to its shortest bond (to Zr)", "isotope": "121Sb", "quadrupole_coupling_size_MHz": 161, "highest_NQR_line_MHz": 43.9}}}, "structure": {"cell": {"a": 11.191, "c": 5.595}, "sites": [["Zr", "4c", 0, 0.5, 0], ["Zr", "16k", 0.077, 0.2179, 0.2425], ["Al", "2a", 0, 0, 0], ["Sn", "2b", 0, 0, 0.5], ["Sb", "8j", 0.1631, 0.6631, 0.25]], "relaxed_in": "r²SCAN", "starting_structure": "a calculated one, made by putting other elements into a structure from the Materials Project or the Crystallography Open Database and relaxing it with the learned potential PET-OMat"}, "ground_state": {"method": "r²SCAN", "program": "dft", "energy_above_hull_meV_per_atom": 0, "magnetic_order": "none"}, "notes_on_the_results": {"notes": ["By Löwdin's projections, Sb's p orbital along the axis of Vzz holds 1.21 electrons, and the two across it 1.26 each on average. These counts move charge from anions to cations, so they compare only between sites with like neighbours, and to about 0.03 electron. In our tests an imbalance of under 0.2 electron followed the gradient poorly.", "Where the asymmetry is near 1, Vzz's sign and axis say little."]}, "run_times": {"this_property": ["r²SCAN single point with electric field gradients, 2 runs (16 atoms): 16 s (320 k-points) and 27 s (648 k-points) on 16 vCPUs (AMD EPYC).", "r²SCAN single point (16 atoms, 320 k-points): 24 s on 16 vCPUs (AMD EPYC).", "Together these used 18 vCPU-minutes."]}}